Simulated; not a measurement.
{"formula": "PdF4", "space_group": "Fdd2", "property": "large polarons", "method": {"name": "r²SCAN, by Fröhlich's model and Feynman's solution of it, from the band masses, the Born charges and the vibrations at Γ", "program": "dft", "known_error": "In our tests on six simple semiconductors and halides, the electrons' coupling lay within 20% of the value that follows from measurements in five (listed by Devreese, arXiv:cond-mat/0004497) and was half of it in CuCl (whose measured phonon we took from memory), and holes, edges of d or f bands and compounds of Pb, Bi or Po weren't tested."}, "notes": ["Masses are in electron masses, at the polar phonons' energy from each band edge, and α is the Fröhlich coupling. The model leaves out short-range forces, which can trap a carrier whatever its α.", "Here k is in the reciprocal vectors of the cell that is given.", "The remaining notes are on the crystal's structure and ground state.", "In our tests on compounds of Rh, Ir, Pd, Pt or Au with oxygen or a halogen, the gap in r²SCAN was typically 30 to 50% narrower than HSE06's, which may itself be too wide."], "caution": "Some of these results are doubtful; see the notes after them.", "values": {"electron_frohlich_coupling": null, "electron_polaron_binding_meV": null, "electron_polaron_mass_m_e": null, "hole_frohlich_coupling": 1.75, "hole_polaron_binding_meV": null, "hole_polaron_mass_m_e": null, "mean_longitudinal_polar_phonon_meV": 67}, "structure": {"cell": {"a": 9.16, "b": 9.426, "c": 5.794}, "sites": [["Pd", "8a", 0, 0, 0], ["F", "16b", 0.1132, 0.0895, 0.7807], ["F", "16b", 0.1144, 0.0915, 0.2589]], "relaxed_in": "r²SCAN", "starting_structure": "a measured one from the Crystallography Open Database"}, "ground_state": {"method": "r²SCAN", "program": "dft", "energy_above_hull_meV_per_atom": 0, "magnetic_order": "none"}, "notes_on_the_results": {"notes": ["ε∞ is 4.04 and ε₀ is 4.90, and 1/ε∞ − 1/ε₀, as a mean over directions, is 0.0426. The longitudinal polar modes that screen most lie between 46 and 85 meV.", "Electrons, at a point near k = (0.25, 0.42, 0): the conductivity mass is 5.4, and α uses ⟨√m⟩² = 5.8. Summed over the polar modes, α is 1.47, and with a mean phonon of 67 meV the length √(ħ/2mω) is 3.1 Å. The polaron is bound by 101 meV, and its mass is 7.3. So heavy a carrier, with so short a length, may really be a small polaron, which this model doesn't describe. None of these numbers for the electrons counts as a value, since in r²SCAN another valley at a point near k = (0, 0, 0.71), or a flat stretch of the band, lies within 0.05 eV of their edge, and the model leaves that out.", "Holes, at Γ: the conductivity mass is 7.7, and α uses ⟨√m⟩² = 8.2. Summed over the polar modes, α is 1.75, and with a mean phonon of 67 meV the length √(ħ/2mω) is 2.6 Å. The polaron is bound by 121 meV, and its mass is 11. The polaron's binding and mass count as no value, and α is rough, since the length is too short for a model that treats the crystal as a continuum.", "With so narrow a calculated gap, ε∞ and a light band's mass can be far off, and the polarons' values with them."]}, "run_times": {"this_property": ["r²SCAN DFPT Γ-point phonons, permittivity and Born charges with their ground state (10 atoms, 6×6×6 k-mesh, 6×6×6 k-mesh for the density and further k-points of its own for the field's response): 29 s on 16 vCPUs (AMD EPYC).", "r²SCAN single point with band energies (10 atoms, 72 k-points, bands at 197 k-points): 9 s on 16 vCPUs (AMD EPYC).", "r²SCAN single point with band energies, 5 runs (10 atoms, 72 k-points): from 7 s (bands at 1 k-point) to 14 s (bands at 56 k-points) on 4 vCPUs (AMD EPYC), summing to 46 s.", "Together these used 13 vCPU-minutes."]}}